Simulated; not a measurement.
{"formula": "MnSO3", "space_group": "R-3", "property": "band gap and magnetic moments under pressure", "method": {"name": "r²SCAN+U (U = 1.7 eV on Mn), from cells of slightly less and more volume with the shape and atoms relaxed, at 0 K", "program": "dft", "known_error": "In our tests of r²SCAN on nine mostly stiff crystals without moments, the gap's dE/d ln V was on average 1.0 eV from the measured one and its dE/dP 7 meV per GPa, though a soft crystal's error per GPa can be many times that, and those tests say nothing of a magnet's slopes."}, "notes": ["The remaining notes are on the crystal's structure and ground state.", "In our tests on oxides of divalent Mn or Ni, the gap in r²SCAN with a U was mostly too narrow, by up to 1.8 eV.", "r²SCAN+U can choose the wrong magnetic order, or give one to a crystal that really has none."], "caution": "Some of these results are doubtful; see the notes after them.", "structure": {"cell": {"a": 12.96, "c": 8.009}, "sites": [["Mn", "18f", 0.0458, 0.2704, 0.0895], ["S", "18f", 0.0148, 0.1707, 0.6951], ["O", "18f", 0.0136, 0.7335, 0.3664], ["O", "18f", 0.0343, 0.8548, 0.1243], ["O", "18f", 0.0897, 0.8488, 0.7211]], "relaxed_in": "r²SCAN+U (U = 1.7 eV on Mn)", "starting_structure": "a measured one from the Crystallography Open Database"}, "values": {"gap_slope_with_pressure_meV_per_GPa": null, "gap_slope_with_log_volume_eV": null, "least_direct_gap_slope_with_log_volume_eV": null, "log_moment_slope_with_log_volume": 0.07, "hydrostatic_bulk_modulus_GPa": 68.2}, "ground_state": {"method": "r²SCAN+U", "program": "dft", "energy_above_hull_meV_per_atom": 89, "band_gap_eV": 4.45, "magnetic_order": "antiferromagnetic"}, "notes_on_the_results": {"notes": ["With 2% less and more volume (steps of 0.02 in ln V), and the shape and atoms relaxed, in the same magnetic order, the pressure changes by +1.43 and −1.29 GPa, which is a bulk modulus of 68.2 GPa. Each 1% of volume changes a by 0.33% and c by 0.33%.", "The r²SCAN+U gap changes by −46 meV when squeezed and by +35 meV when stretched. Those make no single slope. The squeezed side alone gives a dE/d ln V of 2.29 eV and the stretched side 1.75, and neither counts as a result.", "The least direct gap changes by −45 meV when squeezed and by +34 meV when stretched. Those make no single slope. The squeezed side alone gives a dE/d ln V of 2.27 eV and the stretched side 1.70, and neither counts as a result.", "The integral of the spin density's size, which is 0.97 μB per atom, changes by −0.14% when squeezed and by +0.14% when stretched, so d ln m/d ln V is 0.07."]}, "run_times": {"this_property": ["r²SCAN+U relaxation in a fixed cell, 5 runs (60 atoms, 54 k-points, spin-polarised): from 36 s (2 steps) to 89 s (7 steps) on 16 vCPUs (AMD EPYC), summing to 5.3 min.", "r²SCAN+U single point with band energies, 3 runs (60 atoms, 54 k-points, bands at 9 k-points, spin-polarised): 32 to 35 s each on 16 vCPUs (AMD EPYC), summing to 1.7 min.", "Together these used 1.9 vCPU-hours."]}}